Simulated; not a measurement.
{"formula": "GdB2C2", "space_group": "P4/mbm", "property": "Mössbauer parameters", "of": {"nucleus": "155Gd"}, "method": {"name": "r²SCAN", "program": "dft", "known_error": "In our tests its isomer shifts missed 17 measured ones by 0.02 mm/s on average, of a range of 0.7."}, "notes": ["The parameters are for atoms at rest. Velocities are for the γ ray of 86.5 keV. The coupling is eQVzz, for the ground level's tabulated quadrupole moment Q of +1270 mb (Stone, IAEA, INDC(NDS)-0833, 2021).", "The isomer shift is against a source in SmPd₃, from the density at the nucleus by a straight line that is fitted to the measured shifts of 17 sites. Thirteen of those sites are in closely related silicides, and none is in an oxide. In our tests on three metals, Vzz was 0.4 to 1.6 times the measured one.", "Spin–orbit coupling is left out, which can move the gradients at and beside Gd. In our tests it moved some heavy elements' by next to nothing, and Bi's in Bi₂Se₃ by over half.", "The gradients are those of the magnetic state, whose order, uneven filling of the orbitals or slight distortion can give a site a gradient or an asymmetry that the structure's symmetry forbids.", "The remaining notes are on the crystal's structure and ground state.", "r²SCAN can choose the wrong magnetic order in a metal."], "structure": {"cell": {"a": 5.348, "c": 3.659}, "sites": [["Gd", "2a", 0, 0, 0], ["B", "4h", 0.1369, 0.6369, 0.5], ["C", "4h", 0.3382, 0.8382, 0.5]], "relaxed_in": "r²SCAN", "starting_structure": "a calculated one from the Materials Project"}, "values": {"sites": {"Gd": {"isomer_shift_mm_per_s": 0.66, "quadrupole_coupling_mm_per_s": 0.46, "Vzz_1e21_V_per_m2": 1.05, "asymmetry": 0, "Vzz_axis": "along c"}}}, "ground_state": {"method": "r²SCAN", "program": "dft", "energy_above_hull_meV_per_atom": 0, "magnetic_order": "antiferromagnetic"}, "notes_on_the_results": {"notes": ["No hyperfine field is given, since in our tests at Eu and Gd its contact part was 3 to 8 times the whole measured field."]}, "run_times": {"this_property": ["r²SCAN single point with electric field gradients, 2 runs (10 atoms, spin-polarised): 30 s (1,764 k-points) and 69 s (3,630 k-points) on 16 vCPUs (AMD EPYC)."]}}